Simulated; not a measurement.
{"formula": "BaPt3GeSi", "space_group": "Cmcm", "property": "relaxed structure and formation energy", "method": {"name": "r²SCAN", "program": "our DFT code", "known_error": "On alloys and other crystals with few anions or none in our tests, it missed measured formation enthalpies by 0.05 eV per atom and volumes by 1.5% on average. Its competing phases and elements may have used any of our builds. Put on one zero, their energies agreed within 0.13 meV per atom in nine of ten, but about one magnetic run in fifty ended in another state."}, "notes": ["A learned potential took the relaxation's first steps, and DFT finished it. No distortion of lower symmetry was looked for, except any that an order of spins or orbitals brings, so the crystal may be unstable against one.", "The values with spin–orbit coupling rest on a further run, with no atom moved. All the others leave it out. In our tests on six compounds, our DFT code and VASP differed by 0.01 eV per atom on average in the coupling's effect on the formation energy.", "The hull is built from a list of measured and predicted phases of these elements, in the same method. Most of those were relaxed by a learned potential and then loosely by DFT, which in a few left the potential's cell as it was.", "In our tests the cohesive energies of 22 transition metals missed by 0.4 eV per atom on average, and a compound carries its elements' errors in proportion.", "The states at the Fermi level are averaged over about 0.1 eV.", "A label such as Pt1 counts that element's sites, in the structure's order.", "The formation energy is relative to bcc Ba, fcc Pt, diamond Ge and diamond Si.", "Our list of phases has no other structure of this formula, so none was compared."], "values": {"formation_energy_eV_per_atom": -0.817, "energy_above_hull_meV_per_atom": 78, "cohesive_energy_eV_per_atom": 5.42, "band_gap_eV": 0.0, "states_at_fermi_level_per_eV_per_atom": 0.38, "unenhanced_sommerfeld_coefficient_mJ_per_K2_per_mol_of_atoms": 0.89, "density_g_per_cm3": 10.23, "volume_Å3_per_atom": 22.27, "magnetic_order": "none", "formation_energy_with_spin_orbit_eV_per_atom": -0.773, "band_gap_with_spin_orbit_eV": 0.0, "states_at_fermi_level_with_spin_orbit_per_eV_per_atom": 0.38, "dimensions_of_bonding": 3, "is_polar": false, "nearest_neighbours_Å": {"Pt–Si": 2.31, "Pt–Ge": 2.44, "Ba–Pt": 3.03}, "neighbours": {"Ba": "8 Pt (2 at 3.03, 2 at 3.34 and 4 at 3.87 Å) and 2 Si at 3.70 Å [2 more Si at 4.03 Å]", "Pt1": "1 Si at 2.31 Å, 1 Ge at 2.44 Å (Si–Pt–Ge 180°) and 4 Ba (2 at 3.03 and 2 at 3.34 Å)", "Pt2": "2 Si at 2.38 Å, 2 Ge at 2.52 Å, 3 Pt (1 at 2.93 and 2 at 3.02 Å) and 2 Ba at 3.87 Å [1 more Pt at 3.75 Å]", "Ge": "5 Pt (1 at 2.44 and 4 at 2.52 Å) [square pyramid]", "Si": "5 Pt (1 at 2.31 and 4 at 2.38 Å) [distorted square pyramid]"}, "shortest_distances_of_other_pairs_Å": {"Ge–Ge": 3.38, "Si–Si": 3.76, "Ge–Si": 3.83, "Ba–Ge": 4.0}, "lowest_mixture_of_other_formulas": [{"formula": "Pt2Si", "space_group": "I4/mmm", "share_of_atoms": 0.5, "formation_energy_eV_per_atom": -0.769, "structure_is_from": "the Materials Project"}, {"formula": "BaPtGe", "space_group": "P2_13", "share_of_atoms": 0.5, "formation_energy_eV_per_atom": -1.021, "structure_is_from": "the Materials Project"}], "energy_above_that_mixture_meV_per_atom": 78}, "structure": {"cell": {"a": 6.679, "b": 13.245, "c": 6.041}, "sites": [["Ba", "4c", 0, 0.2455, 0.25], ["Pt", "4c", 0, 0.7409, 0.25], ["Pt", "8e", 0.2194, 0, 0], ["Ge", "4c", 0, 0.5569, 0.25], ["Si", "4c", 0, 0.9155, 0.25]], "relaxed_in": "r²SCAN", "before_relaxation": {"source": "a calculated one from the Alexandria database", "space_group": "Cmcm", "cell": {"a": 6.352, "b": 13.787, "c": 6.282}, "sites": [["Ba", "4c", 0, 0.2416, 0.25], ["Pt", "4c", 0, 0.7571, 0.25], ["Pt", "8e", 0.2395, 0, 0], ["Ge", "4c", 0, 0.5794, 0.25], ["Si", "4c", 0, 0.926, 0.25]]}}, "notes_on_the_results": {"notes": ["No lower state came from starting with parallel spins."]}, "run_times": {"relaxation_and_ground_state": ["The learned potential PET-MAD, first guess at the structure, which DFT may not use (12 atoms): 11 s on 4 vCPUs (AMD EPYC).", "Our DFT code, r²SCAN single point, 5 runs (12 atoms): from 10 s (128 k-points, light settings) to 50 s (320 k-points) on 4 vCPUs (Intel Xeon), summing to 1.9 min.", "Our DFT code, r²SCAN relaxation, 2 runs (12 atoms): 10 s (144 k-points, 5 steps) and 22 s (320 k-points, 10 steps) on 16 vCPUs (AMD EPYC).", "Our DFT code, r²SCAN single point with band energies (12 atoms, 200 k-points, bands at 140 k-points): 19 s on 16 vCPUs (AMD EPYC).", "Our DFT code, r²SCAN single point with density of states (12 atoms, 90 k-points, 720-point k-mesh for the density of states): 27 s on 16 vCPUs (AMD EPYC).", "Our DFT code, r²SCAN+SOC single point with density of states (12 atoms, 90 k-points, 720-point k-mesh for the density of states): 33 s on 16 vCPUs (AMD EPYC).", "Together these used 38 vCPU-minutes."]}}